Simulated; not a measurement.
{"formula": "RbAgBaBr4", "space_group": "P2_1/m", "property": "effective masses", "method": {"name": "r²SCAN+rVV10 without spin–orbit coupling or phonons, as the bare bands' conductivity masses, averaged over each edge's carriers at 300 K", "program": "The DFT code and BoltzTraP2 26.3.1", "known_error": "In our tests against HSE06 with spin–orbit coupling, r²SCAN's mean masses were 8% off for the electrons of 12 semiconductors and 13% off for the holes of nine, which were mostly too light."}, "notes": ["A carrier's mass is the harmonic mean over directions.", "The distance to the next band is the least at one k-point, among the states within 0.1 eV of the edge.", "Coordinates of k are in the reciprocal axes of the conventional cell.", "The remaining notes are on the crystal's structure and ground state.", "r²SCAN+rVV10 puts Cu's and Ag's filled d levels too high, so such a compound's gap is typically 1 to 2 eV too narrow, and can close."], "values": {"electron_mass_mₑ": 0.4, "electron_masses_by_direction_mₑ": {"at 4° from c": 0.37, "along b": 0.39, "at 4° from the normal to the bc plane": 0.46}, "electron_density_of_states_mass_mₑ": 0.39, "effective_density_of_conduction_states_at_300_K_per_cm3": 6.2e+18, "conduction_bottom_at": "Γ", "distance_to_the_next_conduction_band_eV": 1.27, "hole_mass_mₑ": 1.6, "hole_masses_by_direction_mₑ": {"along b": 0.54, "at 20° from the normal to the bc plane": 16, "at 10° from [10−1]": 40}, "hole_density_of_states_mass_mₑ": 4.5, "effective_density_of_valence_states_at_300_K_per_cm3": 2.4e+20, "valence_top_at": "zone-boundary point k = (0.5, 0, 0)", "distance_to_the_next_valence_band_eV": 0.01}, "structure": {"cell": {"a": 7.411, "b": 7.295, "c": 9.369, "beta": 109}, "sites": [["Rb", "2e", 0.2316, 0.25, 0.0559], ["Ag", "2e", 0.7593, 0.25, 0.6921], ["Ba", "2e", 0.2403, 0.25, 0.5601], ["Br", "2e", 0.5654, 0.25, 0.3983], ["Br", "2e", 0.576, 0.25, 0.8854], ["Br", "4f", 0.0254, 0.513, 0.733]], "relaxed_in": "r²SCAN+rVV10", "starting_structure": "a calculated one from the Alexandria database"}, "ground_state": {"method": "r²SCAN+rVV10", "program": "dft", "energy_above_hull_meV_per_atom": 47, "magnetic_order": "none"}, "run_times": {"this_property": ["r²SCAN+rVV10 single point with band energies, 6 runs (14 atoms, 24 k-points): from 12 s (bands at 42 k-points) to 24 s (bands at 320 k-points) on 16 vCPUs (Intel Xeon), summing to 1.8 min.", "BoltzTraP2, band interpolation and Boltzmann transport (14 atoms, 4 bands, 562 irreducible k-points): 15 s on 4 vCPUs (AMD EPYC).", "Together these used 29 vCPU-minutes."]}}